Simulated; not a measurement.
{"formula": "Pu2N2Te", "space_group": "I4/mmm", "property": "plasma frequency and Fermi velocity", "method": {"name": "r²SCAN", "program": "The DFT code and BoltzTraP2 26.3.1", "known_error": "In our tests on 28 metals, its plasma frequencies missed the measured ones by 13% in the median and were mostly too high, most of all in the magnets Fe and FeSn, at 1.7 and 2.6 times the measured."}, "notes": ["BoltzTraP2 interpolated the bands from 980 irreducible k-points. The sums over the Fermi surface are at 300 K, without spin–orbit coupling, averaged over magnetic domains. The plasma frequency is Drude's, unscreened. All electrons are taken to have one mean free path λ, which isn't calculated. Correlations that make electrons heavier are left out.", "In reality an actinide's 5f bands are much changed by spin–orbit coupling and by correlation, which are left out, so these figures are only a rough guide wherever those bands reach the Fermi level.", "These are the figures of the magnetic order that is given, and can change much with that order.", "The remaining notes are on the crystal's structure and ground state.", "A partly filled 5f shell has several states in r²SCAN, and a calculation can end in one that is up to 0.1 eV per atom above the lowest, with another gap and another ranking of the magnetic orders. In our tests, r²SCAN's volumes for metals with moments on plutonium ran from 6% too small to 10% too large.", "The ground state's moments on plutonium are the spins alone, without the orbital moments that spin–orbit coupling brings. The real moments on plutonium, and their order, may be quite different, and in many such metals they vanish.", "DFT can miss strong correlation in the 5f bands of plutonium, so the real states at the Fermi level may be quite different.", "r²SCAN can give a metal moments that are too large, or that the real one lacks, and can choose the wrong order."], "values": {"plasma_frequency_eV": 0.9, "rms_fermi_velocity_1e5_m_per_s": 1.36, "resistivity_times_mean_free_path_1e-16_ohm_m2": 101, "lowest_plasma_frequency_eV": 0.68, "highest_plasma_frequency_eV": 1.0, "resistivity_times_mean_free_path_along_best_axis_1e-16_ohm_m2": 90.0, "resistivity_times_mean_free_path_along_worst_axis_1e-16_ohm_m2": 136, "spin_polarisation_of_current_percent": 100}, "structure": {"cell": {"a": 3.92, "c": 12.647}, "sites": [["Pu", "4e", 0, 0, 0.3371], ["N", "4d", 0, 0.5, 0.25], ["Te", "2a", 0, 0, 0]], "relaxed_in": "r²SCAN", "starting_structure": "a guess, made by putting other elements into another crystal's structure, and relaxing or resizing it with learned potentials"}, "ground_state": {"method": "r²SCAN", "program": "dft", "energy_above_hull_meV_per_atom": 0, "magnetic_order": "ferromagnetic"}, "notes_on_the_results": {"notes": ["The plasma frequency is 1.00 eV in the ab plane and 0.68 along c, with a root mean square of 0.90.", "The resistivity times λ is 90.0 × 10⁻¹⁶ Ω m² in the ab plane and 136 along c, with a harmonic mean of 101.", "The mean plasma frequency is 0.90 eV for the majority spin and 0.00 eV for the minority spin, which add in squares. In these sums the two spins have 0.33 and 0.00 states per eV and atom. With one relaxation time, the current's spin polarisation is 100%, in favour of the majority spin.", "The remaining notes are on the crystal's structure and ground state.", "Spin–orbit coupling takes the ground state's density of states at the Fermi level from 0.36 to 0.26 per eV per atom."]}, "run_times": {"this_property": ["r²SCAN single point with band energies, 6 runs (5 atoms, 972 k-points, spin-polarised): from 31 s (bands at 152 k-points) to 94 s (bands at 320 k-points) on 16 vCPUs, summing to 6.5 min.", "BoltzTraP2, band interpolation and Boltzmann transport, 3 runs (5 atoms, 7 bands): from 4 s (152 irreducible k-points) to 9 s (980 irreducible k-points) on 4 vCPUs (AMD EPYC), summing to 17 s.", "Together these used 1.7 vCPU-hours."]}}